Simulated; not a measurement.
{"formula": "In2ZrBr2Cl4", "space_group": "C2/m", "property": "spin–orbit splittings at the band edges", "method": {"name": "r²SCAN with spin–orbit coupling", "program": "dft", "known_error": "In our tests on 11 semiconductors with no atom heavier than tellurium, r²SCAN's split-off energies were typically 5% under the measured ones (in Carrier and Wei, arXiv:cond-mat/0403409), while its gaps are usually too narrow, and its spin splittings have had only one test against measurement (Sakano et al., arXiv:1205.3005)."}, "notes": ["The bands, and so the gap, were made self-consistent with spin–orbit coupling, with no atom moved.", "The crystal has an inversion, which with time reversal keeps every level twofold, so no band's spins are split.", "Coordinates of k are in the reciprocal axes of the conventional cell.", "The remaining notes are on the crystal's structure and ground state.", "The gap of a halide in r²SCAN+rVV10 is typically 25 to 35% too narrow, by our tests."], "caution": "Some of these results are doubtful; see the notes after them.", "structure": {"cell": {"a": 12.674, "b": 6.998, "c": 7.135, "beta": 124.99}, "sites": [["In", "4i", 0.2435, 0, 0.7719], ["Zr", "2a", 0, 0, 0], ["Br", "4i", 0.2508, 0, 0.3134], ["Cl", "8j", 0.0294, 0.2469, 0.7876]], "relaxed_in": "r²SCAN+rVV10", "starting_structure": "a calculated one from the Alexandria database"}, "values": {"r²SCAN_gap_without_the_coupling_eV": 2.48, "r²SCAN_gap_with_the_coupling_eV": 2.45, "valence_top_at": "zone-boundary point k = (0.5, 0.5, −0.5)", "conduction_bottom_at": "Γ", "valence_spin_splitting_meV": 0, "valence_spin_splitting_coefficient_α_eV_Å": 0, "conduction_spin_splitting_meV": 0, "conduction_spin_splitting_coefficient_α_eV_Å": 0}, "ground_state": {"method": "r²SCAN+rVV10", "program": "dft", "energy_above_hull_meV_per_atom": 4, "magnetic_order": "none"}, "notes_on_the_results": {"notes": ["Without the coupling, the conduction edge at Γ has three levels within 115 meV. With it, the second pair of levels there lies 35 meV higher than the first, and the third 143 meV higher. The closest fit to one threefold level has a split-off energy of 63 meV, with the reverse of the coupling's sign in p orbitals. That doesn't count as a value, since unrelated levels can fit an energy so far under their spread by chance.", "Without the coupling, the valence edge isn't a threefold level that lies clear of the other bands, so it gets no split-off energy.", "The remaining notes are on the crystal's structure and ground state.", "The crystal's relaxation moved far from the starting structure."]}, "run_times": {"this_property": ["r²SCAN single point, 2 runs (9 atoms): 13 s (48 k-points) and 27 s (144 k-points) on 4 vCPUs (Intel Xeon).", "r²SCAN single point with band energies (9 atoms, 48 k-points, bands at 88 k-points): 5 s on 16 vCPUs (AMD EPYC).", "r²SCAN single point with band energies (9 atoms, 48 k-points, bands at 47 k-points): 25 s on 4 vCPUs (Intel Xeon).", "r²SCAN+SOC single point with band energies (9 atoms, 48 k-points, with a search for the band edges over many further k-points): 19 s on 16 vCPUs (Intel Xeon).", "Together these used 11 vCPU-minutes."]}}